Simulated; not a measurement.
{"material": "amorphous Ti₀.₈B₀.₂O₁.₉ on GaN", "family": "amorphous insulators on GaN and silicon carbide", "design": {"channel": "GaN", "host": "Ti", "guest": "B", "share": 0.2, "nitrogen": 0}, "what": "one periodic stack of amorphous Ti₀.₈B₀.₂O₁.₉ and GaN(0001), with two interfaces", "formula": "Ga120Ti32B8H18N120O85", "method": "Quenched from the melt with the learned potential PET-MAD, and partly relaxed in r²SCAN with the channel's inner planes held. The barriers use this stack's line-up, HSE06 edges for the channel, and dielectric-dependent PBE0 edges for the vibrating glass. The channel is two mirrored halves, whose backs are capped with hydrogen and face each other across a gap.", "check_against_measurements": {"summary": "Barriers for holes were compared with 18 photoemission values from three groups, mostly of simple oxides on GaN. A change of insulator within one group's values was 0.63 eV off, against 1.03 eV for predicting no change, but among the metal oxides alone it was hardly better than predicting no change. Barriers for electrons failed the same check (1.6 eV off, no better than no change), and oxynitrides, the interface's own dipole and the other properties are unchecked.", "properties": {"barrier for holes": {"bar": "missed, with an error in a change of 0.63 eV, where 0.5 was allowed and predicting no change gives 1.03", "least_change_taken_as_resolved": "0.65 eV"}}, "failed": {"barrier for electrons": "an error in a change of 1.63 eV, against a bar of 0.50 and 1.60 for predicting no change"}}, "known_limit": "Against 12 measured cases on GaN and SiC, ten of this method's conduction edges were within about 0.8 eV, as often high as low. MgO's was about 3 eV too low, and that of an oxide of Al and Ti 1.5 eV too high. So a change in the barrier for electrons between insulators was no better than predicting none.", "caveats": ["By our own rule, a cell is partly crystallised if its cations' strongest Bragg peak is over half a perfect crystal's. Glassy ones have 0.15 to 0.4 of it, and some lie between.", "The hybrid's gaps of these glasses can miss those of real films by about 2 eV either way. Silica's is 9.9 eV against a measured 8.9 (Afanas'ev and Stesmans, 2000), and MgO's barriers on GaN are 2.3 eV for holes and 0.1 for electrons, against a measured 1.2 and 2.8 (Supardan and colleagues, 2019)."], "against_photoemission": "This very pair wasn't compared. In the check's TiO₂ on GaN, the insulator's conduction edge over the channel's valence edge is 0.53 eV above one group's measured value, and the barrier for holes is 0.34 eV above one group's measured value. This design may miss by another amount.", "quench_ps": 13.8, "partly_crystallised": false, "strongest_bragg_peak_of_the_cations": 0.182, "barriers_ev": {"electrons": 0.996, "holes": 1.076}, "r2scan_gap_at_one_k_point_ev": 2.125, "largest_force_left_ev_angstrom": 0.332, "structure_from_learned_potential": {"lattice_angstrom": [[9.567, 5.524, 0.0], [-9.567, 5.524, 0.0], [0.0, 0.0, 45.687]], "sites_fractional": [["Ga", 0.9922, 0.4936, 0.6123], ["Ga", 0.1614, 0.8333, 0.6082], ["Ga", 0.9903, 0.9979, 0.6127], ["Ga", 0.1666, 0.3375, 0.6144], ["Ga", 0.3261, 0.6678, 0.6171], ["Ga", 0.3364, 0.1744, 0.6176], ["Ga", 0.4886, 0.4909, 0.6127], ["Ga", 0.6577, 0.8268, 0.6169], ["Ga", 0.5003, 0.9998, 0.6149], ["Ga", 0.6673, 0.3406, 0.6141], ["Ga", 0.8348, 0.6657, 0.6147], ["Ga", 0.8298, 0.1647, 0.6125], ["N", 0.16, 0.6647, 0.6004], ["N", 0.3316, 0.0009, 0.6019], ["N", 0.1656, 0.1667, 0.6023], ["N", 0.3288, 0.5062, 0.6], ["N", 0.4936, 0.8294, 0.601], ["N", 0.4983, 0.3289, 0.5985], ["N", 0.6629, 0.6625, 0.6027], ["N", 0.8208, 0.9936, 0.5995], ["N", 0.6643, 0.1706, 0.6008], ["N", 0.831, 0.5011, 0.5985], ["N", 0.9967, 0.8348, 0.5989], ["N", 0.9963, 0.329, 0.5985], ["Ga", 0.1665, 0.6651, 0.5569], ["Ga", 0.335, 0.0022, 0.5576], ["Ga", 0.1677, 0.1673, 0.5583], ["Ga", 0.3324, 0.5013, 0.5575], ["Ga", 0.4993, 0.8322, 0.5582], ["Ga", 0.5001, 0.3323, 0.5569], ["Ga", 0.6662, 0.6665, 0.5583], ["Ga", 0.8307, 0.9988, 0.5571], ["Ga", 0.6666, 0.168, 0.5577], ["Ga", 0.8325, 0.4998, 0.5567], ["Ga", 0.9984, 0.8332, 0.5562], ["Ga", 0.9996, 0.3324, 0.5567], ["N", 0.0, 0.5, 0.5433], ["N", 0.1667, 0.8333, 0.5433], ["N", 0.0, 0.0, 0.5433], ["N", 0.1667, 0.3333, 0.5433], ["N", 0.3333, 0.6667, 0.5433], ["N", 0.3333, 0.1667, 0.5433], ["N", 0.5, 0.5, 0.5433], ["N", 0.6667, 0.8333, 0.5433], ["N", 0.5, 0.0, 0.5433], ["N", 0.6667, 0.3333, 0.5433], ["N", 0.8333, 0.6667, 0.5433], ["N", 0.8333, 0.1667, 0.5433], ["Ga", 0.0, 0.5, 0.5004], ["Ga", 0.1667, 0.8333, 0.5004], ["Ga", 0.0, 0.0, 0.5004], ["Ga", 0.1667, 0.3333, 0.5004], ["Ga", 0.3333, 0.6667, 0.5004], ["Ga", 0.3333, 0.1667, 0.5004], ["Ga", 0.5, 0.5, 0.5004], ["Ga", 0.6667, 0.8333, 0.5004], ["Ga", 0.5, 0.0, 0.5004], ["Ga", 0.6667, 0.3333, 0.5004], ["Ga", 0.8333, 0.6667, 0.5004], ["Ga", 0.8333, 0.1667, 0.5004], ["N", 0.1667, 0.6667, 0.4864], ["N", 0.3333, 1.0, 0.4864], ["N", 0.1667, 0.1667, 0.4864], ["N", 0.3333, 0.5, 0.4864], ["N", 0.5, 0.8333, 0.4864], ["N", 0.5, 0.3333, 0.4864], ["N", 0.6667, 0.6667, 0.4864], ["N", 0.8333, 1.0, 0.4864], ["N", 0.6667, 0.1667, 0.4864], ["N", 0.8333, 0.5, 0.4864], ["N", 0.0, 0.8333, 0.4864], ["N", 1.0, 0.3333, 0.4864], ["Ga", 0.1667, 0.6667, 0.4436], ["Ga", 0.3333, 1.0, 0.4436], ["Ga", 0.1667, 0.1667, 0.4436], ["Ga", 0.3333, 0.5, 0.4436], ["Ga", 0.5, 0.8333, 0.4436], ["Ga", 0.5, 0.3333, 0.4436], ["Ga", 0.6667, 0.6667, 0.4436], ["Ga", 0.8333, 1.0, 0.4436], ["Ga", 0.6667, 0.1667, 0.4436], ["Ga", 0.8333, 0.5, 0.4436], ["Ga", 0.0, 0.8333, 0.4436], ["Ga", 1.0, 0.3333, 0.4436], ["N", 0.0, 0.5, 0.4296], ["N", 0.1667, 0.8333, 0.4296], ["N", 0.0, 0.0, 0.4296], ["N", 0.1667, 0.3333, 0.4296], ["N", 0.3333, 0.6667, 0.4296], ["N", 0.3333, 0.1667, 0.4296], ["N", 0.5, 0.5, 0.4296], ["N", 0.6667, 0.8333, 0.4296], ["N", 0.5, 0.0, 0.4296], ["N", 0.6667, 0.3333, 0.4296], ["N", 0.8333, 0.6667, 0.4296], ["N", 0.8333, 0.1667, 0.4296], ["Ga", 0.0, 0.5, 0.3867], ["Ga", 0.1667, 0.8333, 0.3867], ["Ga", 0.0, 0.0, 0.3867], ["Ga", 0.1667, 0.3333, 0.3867], ["Ga", 0.3333, 0.6667, 0.3867], ["Ga", 0.3333, 0.1667, 0.3867], ["Ga", 0.5, 0.5, 0.3867], ["Ga", 0.6667, 0.8333, 0.3867], ["Ga", 0.5, 0.0, 0.3867], ["Ga", 0.6667, 0.3333, 0.3867], ["Ga", 0.8333, 0.6667, 0.3867], ["Ga", 0.8333, 0.1667, 0.3867], ["N", 0.1667, 0.6667, 0.3727], ["N", 0.3333, 1.0, 0.3727], ["N", 0.1667, 0.1667, 0.3727], ["N", 0.3333, 0.5, 0.3727], ["N", 0.5, 0.8333, 0.3727], ["N", 0.5, 0.3333, 0.3727], ["N", 0.6667, 0.6667, 0.3727], ["N", 0.8333, 1.0, 0.3727], ["N", 0.6667, 0.1667, 0.3727], ["N", 0.8333, 0.5, 0.3727], ["N", 0.0, 0.8333, 0.3727], ["N", 1.0, 0.3333, 0.3727], ["H", 0.3333, 1.0, 0.3504], ["H", 0.1667, 0.1667, 0.3504], ["H", 0.3333, 0.5, 0.3504], ["H", 0.5, 0.8333, 0.3504], ["H", 0.6667, 0.6667, 0.3504], ["H", 0.6667, 0.1667, 0.3504], ["H", 0.8333, 0.5, 0.3504], ["H", 0.0, 0.8333, 0.3504], ["H", 1.0, 0.3333, 0.3504], ["Ga", 0.9999, 0.5003, 0.0005], ["Ga", 0.1716, 0.8375, 0.0016], ["Ga", 0.9916, 0.9949, 0.0013], ["Ga", 0.1663, 0.3306, 0.0019], ["Ga", 0.3262, 0.6592, 0.9991], ["Ga", 0.3318, 0.1669, 0.0012], ["Ga", 0.5068, 0.5096, 0.0035], ["Ga", 0.6623, 0.846, 0.999], ["Ga", 0.5013, 0.9877, 0.9951], ["Ga", 0.6625, 0.3327, 0.0005], ["Ga", 0.8305, 0.6645, 0.0021], ["Ga", 0.8375, 0.1657, 0.999], ["N", 0.1663, 0.6684, 0.0139], ["N", 0.34, 0.0033, 0.0135], ["N", 0.1601, 0.161, 0.0146], ["N", 0.3326, 0.4985, 0.0149], ["N", 0.488, 0.823, 0.0144], ["N", 0.4974, 0.3356, 0.0148], ["N", 0.6728, 0.6801, 0.015], ["N", 0.8306, 0.0005, 0.0153], ["N", 0.6657, 0.1646, 0.0109], ["N", 0.8313, 0.4972, 0.0143], ["N", 0.0011, 0.831, 0.0144], ["N", 0.0023, 0.3363, 0.0148], ["Ga", 0.1673, 0.6669, 0.0567], ["Ga", 0.3354, 0.0005, 0.0563], ["Ga", 0.1656, 0.1658, 0.0572], ["Ga", 0.333, 0.5005, 0.0573], ["Ga", 0.4983, 0.8322, 0.0565], ["Ga", 0.4996, 0.3333, 0.0574], ["Ga", 0.6682, 0.67, 0.0574], ["Ga", 0.8326, 0.9998, 0.0572], ["Ga", 0.6661, 0.1653, 0.0554], ["Ga", 0.8334, 0.4993, 0.057], ["Ga", 0.0005, 0.8332, 0.0571], ["Ga", 0.0, 0.3335, 0.057], ["N", 0.0, 0.5, 0.0709], ["N", 0.1667, 0.8333, 0.0709], ["N", 0.0, 0.0, 0.0709], ["N", 0.1667, 0.3333, 0.0709], ["N", 0.3333, 0.6667, 0.0709], ["N", 0.3333, 0.1667, 0.0709], ["N", 0.5, 0.5, 0.0709], ["N", 0.6667, 0.8333, 0.0709], ["N", 0.5, 0.0, 0.0709], ["N", 0.6667, 0.3333, 0.0709], ["N", 0.8333, 0.6667, 0.0709], ["N", 0.8333, 0.1667, 0.0709], ["Ga", 0.0, 0.5, 0.1137], ["Ga", 0.1667, 0.8333, 0.1137], ["Ga", 0.0, 0.0, 0.1137], ["Ga", 0.1667, 0.3333, 0.1137], ["Ga", 0.3333, 0.6667, 0.1137], ["Ga", 0.3333, 0.1667, 0.1137], ["Ga", 0.5, 0.5, 0.1137], ["Ga", 0.6667, 0.8333, 0.1137], ["Ga", 0.5, 0.0, 0.1137], ["Ga", 0.6667, 0.3333, 0.1137], ["Ga", 0.8333, 0.6667, 0.1137], ["Ga", 0.8333, 0.1667, 0.1137], ["N", 0.1667, 0.6667, 0.1277], ["N", 0.3333, 1.0, 0.1277], ["N", 0.1667, 0.1667, 0.1277], ["N", 0.3333, 0.5, 0.1277], ["N", 0.5, 0.8333, 0.1277], ["N", 0.5, 0.3333, 0.1277], ["N", 0.6667, 0.6667, 0.1277], ["N", 0.8333, 1.0, 0.1277], ["N", 0.6667, 0.1667, 0.1277], ["N", 0.8333, 0.5, 0.1277], ["N", 0.0, 0.8333, 0.1277], ["N", 1.0, 0.3333, 0.1277], ["Ga", 0.1667, 0.6667, 0.1705], ["Ga", 0.3333, 1.0, 0.1705], ["Ga", 0.1667, 0.1667, 0.1705], ["Ga", 0.3333, 0.5, 0.1705], ["Ga", 0.5, 0.8333, 0.1705], ["Ga", 0.5, 0.3333, 0.1705], ["Ga", 0.6667, 0.6667, 0.1705], ["Ga", 0.8333, 1.0, 0.1705], ["Ga", 0.6667, 0.1667, 0.1705], ["Ga", 0.8333, 0.5, 0.1705], ["Ga", 0.0, 0.8333, 0.1705], ["Ga", 1.0, 0.3333, 0.1705], ["N", 0.0, 0.5, 0.1845], ["N", 0.1667, 0.8333, 0.1845], ["N", 0.0, 0.0, 0.1845], ["N", 0.1667, 0.3333, 0.1845], ["N", 0.3333, 0.6667, 0.1845], ["N", 0.3333, 0.1667, 0.1845], ["N", 0.5, 0.5, 0.1845], ["N", 0.6667, 0.8333, 0.1845], ["N", 0.5, 0.0, 0.1845], ["N", 0.6667, 0.3333, 0.1845], ["N", 0.8333, 0.6667, 0.1845], ["N", 0.8333, 0.1667, 0.1845], ["Ga", 0.0, 0.5, 0.2274], ["Ga", 0.1667, 0.8333, 0.2274], ["Ga", 0.0, 0.0, 0.2274], ["Ga", 0.1667, 0.3333, 0.2274], ["Ga", 0.3333, 0.6667, 0.2274], ["Ga", 0.3333, 0.1667, 0.2274], ["Ga", 0.5, 0.5, 0.2274], ["Ga", 0.6667, 0.8333, 0.2274], ["Ga", 0.5, 0.0, 0.2274], ["Ga", 0.6667, 0.3333, 0.2274], ["Ga", 0.8333, 0.6667, 0.2274], ["Ga", 0.8333, 0.1667, 0.2274], ["N", 0.1667, 0.6667, 0.2414], ["N", 0.3333, 1.0, 0.2414], ["N", 0.1667, 0.1667, 0.2414], ["N", 0.3333, 0.5, 0.2414], ["N", 0.5, 0.8333, 0.2414], ["N", 0.5, 0.3333, 0.2414], ["N", 0.6667, 0.6667, 0.2414], ["N", 0.8333, 1.0, 0.2414], ["N", 0.6667, 0.1667, 0.2414], ["N", 0.8333, 0.5, 0.2414], ["N", 0.0, 0.8333, 0.2414], ["N", 1.0, 0.3333, 0.2414], ["H", 0.3333, 1.0, 0.2637], ["H", 0.1667, 0.1667, 0.2637], ["H", 0.3333, 0.5, 0.2637], ["H", 0.5, 0.8333, 0.2637], ["H", 0.6667, 0.6667, 0.2637], ["H", 0.6667, 0.1667, 0.2637], ["H", 0.8333, 0.5, 0.2637], ["H", 0.0, 0.8333, 0.2637], ["H", 1.0, 0.3333, 0.2637], ["O", 0.7337, 0.9706, 0.7712], ["O", 0.1294, 0.9755, 0.6742], ["O", 0.3402, 0.3499, 0.7918], ["O", 0.6685, 0.0505, 0.8561], ["O", 0.6297, 0.8142, 0.6581], ["Ti", 0.5753, 0.1534, 0.8337], ["O", 0.4524, 0.2032, 0.8212], ["O", 0.5547, 0.5401, 0.8653], ["O", 0.4321, 0.7047, 0.7096], ["Ti", 0.379, 0.4234, 0.8784], ["Ti", 0.9684, 0.1765, 0.9275], ["Ti", 0.6427, 0.2336, 0.7245], ["O", 0.3004, 0.5017, 0.9081], ["O", 0.0586, 0.6151, 0.6955], ["Ti", 0.3026, 0.0552, 0.6912], ["O", 0.7803, 0.0466, 0.916], ["Ti", 0.4626, 0.8659, 0.8548], ["B", 0.8201, 0.4978, 0.7668], ["Ti", 0.8135, 0.9197, 0.7432], ["O", 0.7175, 0.1995, 0.8065], ["O", 0.4894, 0.9703, 0.8155], ["Ti", 0.9778, 0.8167, 0.9452], ["O", 0.0265, 0.5124, 0.9611], ["O", 0.9448, 0.9405, 0.9624], ["O", 0.5584, 0.1239, 0.7562], ["O", 0.4661, 0.8493, 0.7613], ["O", 0.2782, 0.3636, 0.7422], ["Ti", 0.907, 0.6339, 0.8232], ["O", 0.6365, 0.9505, 0.9679], ["Ti", 0.9177, 0.3334, 0.8034], ["O", 0.2228, 0.1064, 0.7232], ["O", 0.6696, 0.3977, 0.6538], ["O", 0.659, 0.0993, 0.7058], ["O", 0.6879, 0.708, 0.732], ["O", 0.8297, 0.4975, 0.8587], ["Ti", 0.5962, 0.7176, 0.6954], ["O", 0.1799, 0.055, 0.789], ["O", 0.2014, 0.6224, 0.7364], ["O", 0.5417, 0.0013, 0.6536], ["O", 0.089, 0.6339, 0.9067], ["O", 0.9685, 0.5894, 0.7545], ["O", 0.8434, 0.3633, 0.7004], ["Ti", 0.6559, 0.4963, 0.9392], ["O", 0.9727, 0.2181, 0.8217], ["Ti", 0.9753, 0.4462, 0.7319], ["B", 0.2233, 0.2069, 0.9495], ["Ti", 0.8809, 0.5488, 0.6789], ["O", 0.737, 0.5602, 0.7611], ["O", 0.29, 0.6811, 0.6565], ["O", 0.8937, 0.6715, 0.6522], ["O", 0.7495, 0.4818, 0.9049], ["O", 0.7394, 0.9195, 0.7063], ["Ti", 0.2841, 0.1946, 0.8129], ["O", 0.1293, 0.3621, 0.6522], ["O", 0.3609, 0.2489, 0.8815], ["O", 0.4994, 0.2482, 0.7058], ["Ti", 0.6795, 0.0105, 0.675], ["Ti", 0.9518, 0.6477, 0.8869], ["O", 0.776, 0.6847, 0.821], ["O", 0.2966, 0.1527, 0.9616], ["O", 0.7559, 0.8366, 0.8688], ["O", 0.4064, 0.9372, 0.9568], ["Ti", 0.1173, 0.978, 0.7538], ["O", 0.5686, 0.1288, 0.9191], ["O", 0.8307, 0.6504, 0.9605], ["O", 0.6381, 0.3625, 0.9615], ["Ti", 0.9801, 0.3215, 0.6725], ["Ti", 0.3757, 0.6711, 0.7525], ["B", 0.7235, 0.4125, 0.8774], ["Ti", 0.2577, 0.7117, 0.6932], ["O", 0.55, 0.572, 0.9644], ["O", 0.9443, 0.4475, 0.6509], ["O", 0.2463, 0.3379, 0.9626], ["O", 0.5167, 0.8658, 0.8967], ["O", 0.054, 0.1387, 0.6864], ["O", 0.0597, 0.7424, 0.8009], ["O", 0.936, 0.9669, 0.6507], ["Ti", 0.3813, 0.5025, 0.9424], ["O", 0.3076, 0.6132, 0.9585], ["O", 0.487, 0.4405, 0.9197], ["O", 0.3123, 0.8969, 0.6948], ["O", 0.2927, 0.9891, 0.9175], ["O", 0.7795, 0.3717, 0.7498], ["O", 0.6221, 0.2819, 0.8709], ["Ti", 0.1437, 0.7128, 0.7706], ["O", 0.2036, 0.8747, 0.7518], ["O", 0.2837, 0.7262, 0.8538], ["O", 0.5208, 0.7541, 0.8353], ["O", 0.1503, 0.1725, 0.8396], ["B", 0.2919, 0.9352, 0.9437], ["O", 0.4009, 0.3899, 0.6461], ["Ti", 0.7779, 0.0079, 0.8758], ["O", 0.9633, 0.1359, 0.8705], ["B", 0.0316, 0.1788, 0.8431], ["O", 0.0478, 0.4833, 0.8279], ["O", 0.9331, 0.8514, 0.7524], ["O", 0.1623, 0.8547, 0.9593], ["B", 0.0385, 0.026, 0.6708], ["O", 0.2885, 0.4619, 0.8487], ["O", 0.9341, 0.1896, 0.9646], ["Ti", 0.4322, 0.1328, 0.8933], ["Ti", 0.1288, 0.5281, 0.9299], ["O", 0.1277, 0.1552, 0.9282], ["O", 0.4239, 0.0231, 0.8643], ["O", 0.9321, 0.7825, 0.9085], ["Ti", 0.5911, 0.0116, 0.7798], ["O", 0.8319, 0.1563, 0.6546], ["O", 0.8382, 0.4751, 0.7976], ["O", 0.0226, 0.3508, 0.9161], ["O", 0.794, 0.585, 0.71], ["B", 0.7431, 0.6177, 0.7344], ["Ti", 0.1243, 0.224, 0.7227], ["Ti", 0.5128, 0.3687, 0.6726], ["O", 0.0612, 0.3526, 0.7109], ["B", 0.3541, 0.4226, 0.7668], ["O", 0.3806, 0.1613, 0.6571], ["Ti", 0.5809, 0.9803, 0.9284], ["Ti", 0.2355, 0.5777, 0.8295], ["O", 0.0189, 0.7436, 0.8556], ["Ti", 0.6477, 0.6991, 0.844], ["O", 0.5535, 0.5422, 0.6877], ["O", 0.9911, 0.3618, 0.7676], ["O", 0.4417, 0.5647, 0.768], ["O", 0.9968, 0.0972, 0.746], ["O", 0.2608, 0.6481, 0.7905]]}, "structure_after_r2scan": {"lattice_angstrom": [[9.567, 5.524, 0.0], [-9.567, 5.524, 0.0], [0.0, 0.0, 45.687]], "sites_fractional": [["Ga", 0.9967, 0.4987, 0.612], ["Ga", 0.1629, 0.8405, 0.6134], ["Ga", 0.993, 0.9989, 0.6122], ["Ga", 0.1708, 0.3395, 0.6145], ["Ga", 0.331, 0.6706, 0.6159], ["Ga", 0.3422, 0.1742, 0.6167], ["Ga", 0.4935, 0.4937, 0.6129], ["Ga", 0.662, 0.8286, 0.6174], ["Ga", 0.5066, 0.0022, 0.6148], ["Ga", 0.6698, 0.3417, 0.6136], ["Ga", 0.8393, 0.6676, 0.6144], ["Ga", 0.8349, 0.1683, 0.6126], ["N", 0.1646, 0.672, 0.6015], ["N", 0.3365, 0.0012, 0.602], ["N", 0.1698, 0.1689, 0.6022], ["N", 0.3327, 0.5072, 0.5998], ["N", 0.5, 0.8322, 0.6008], ["N", 0.5017, 0.3319, 0.5981], ["N", 0.667, 0.6649, 0.6026], ["N", 0.8247, 0.9963, 0.6], ["N", 0.6695, 0.1729, 0.6006], ["N", 0.834, 0.5022, 0.5981], ["N", 0.0005, 0.8369, 0.5986], ["N", 0.0009, 0.3326, 0.5987], ["Ga", 0.1669, 0.6675, 0.5578], ["Ga", 0.3343, 0.0007, 0.5581], ["Ga", 0.1683, 0.1678, 0.5584], ["Ga", 0.3331, 0.5013, 0.5575], ["Ga", 0.5003, 0.8328, 0.5581], ["Ga", 0.5003, 0.3326, 0.5567], ["Ga", 0.6669, 0.6668, 0.5585], ["Ga", 0.8311, 0.9988, 0.5574], ["Ga", 0.6671, 0.1682, 0.5576], ["Ga", 0.8328, 0.5, 0.5566], ["Ga", 1.0, 0.8332, 0.5566], ["Ga", 0.0001, 0.3329, 0.5568], ["N", 0.0, 0.5, 0.5433], ["N", 0.1667, 0.8333, 0.5433], ["N", 0.0, 0.0, 0.5433], ["N", 0.1667, 0.3333, 0.5433], ["N", 0.3333, 0.6667, 0.5433], ["N", 0.3333, 0.1667, 0.5433], ["N", 0.5, 0.5, 0.5433], ["N", 0.6667, 0.8333, 0.5433], ["N", 0.5, 0.0, 0.5433], ["N", 0.6667, 0.3333, 0.5433], ["N", 0.8333, 0.6667, 0.5433], ["N", 0.8333, 0.1667, 0.5433], ["Ga", 0.0, 0.5, 0.5004], ["Ga", 0.1667, 0.8333, 0.5004], ["Ga", 0.0, 0.0, 0.5004], ["Ga", 0.1667, 0.3333, 0.5004], ["Ga", 0.3333, 0.6667, 0.5004], ["Ga", 0.3333, 0.1667, 0.5004], ["Ga", 0.5, 0.5, 0.5004], ["Ga", 0.6667, 0.8333, 0.5004], ["Ga", 0.5, 0.0, 0.5004], ["Ga", 0.6667, 0.3333, 0.5004], ["Ga", 0.8333, 0.6667, 0.5004], ["Ga", 0.8333, 0.1667, 0.5004], ["N", 0.1667, 0.6667, 0.4864], ["N", 0.3333, 1.0, 0.4864], ["N", 0.1667, 0.1667, 0.4864], ["N", 0.3333, 0.5, 0.4864], ["N", 0.5, 0.8333, 0.4864], ["N", 0.5, 0.3333, 0.4864], ["N", 0.6667, 0.6667, 0.4864], ["N", 0.8333, 1.0, 0.4864], ["N", 0.6667, 0.1667, 0.4864], ["N", 0.8333, 0.5, 0.4864], ["N", 0.0, 0.8333, 0.4864], ["N", 1.0, 0.3333, 0.4864], ["Ga", 0.1667, 0.6667, 0.4436], ["Ga", 0.3333, 1.0, 0.4436], ["Ga", 0.1667, 0.1667, 0.4436], ["Ga", 0.3333, 0.5, 0.4436], ["Ga", 0.5, 0.8333, 0.4436], ["Ga", 0.5, 0.3333, 0.4436], ["Ga", 0.6667, 0.6667, 0.4436], ["Ga", 0.8333, 1.0, 0.4436], ["Ga", 0.6667, 0.1667, 0.4436], ["Ga", 0.8333, 0.5, 0.4436], ["Ga", 0.0, 0.8333, 0.4436], ["Ga", 1.0, 0.3333, 0.4436], ["N", 0.0, 0.5, 0.4296], ["N", 0.1667, 0.8333, 0.4296], ["N", 0.0, 0.0, 0.4296], ["N", 0.1667, 0.3333, 0.4296], ["N", 0.3333, 0.6667, 0.4296], ["N", 0.3333, 0.1667, 0.4296], ["N", 0.5, 0.5, 0.4296], ["N", 0.6667, 0.8333, 0.4296], ["N", 0.5, 0.0, 0.4296], ["N", 0.6667, 0.3333, 0.4296], ["N", 0.8333, 0.6667, 0.4296], ["N", 0.8333, 0.1667, 0.4296], ["Ga", 0.0, 0.5, 0.3867], ["Ga", 0.1667, 0.8333, 0.3867], ["Ga", 0.0, 0.0, 0.3867], ["Ga", 0.1667, 0.3333, 0.3867], ["Ga", 0.3333, 0.6667, 0.3867], ["Ga", 0.3333, 0.1667, 0.3867], ["Ga", 0.5, 0.5, 0.3867], ["Ga", 0.6667, 0.8333, 0.3867], ["Ga", 0.5, 0.0, 0.3867], ["Ga", 0.6667, 0.3333, 0.3867], ["Ga", 0.8333, 0.6667, 0.3867], ["Ga", 0.8333, 0.1667, 0.3867], ["N", 0.1667, 0.6667, 0.3727], ["N", 0.3333, 1.0, 0.3727], ["N", 0.1667, 0.1667, 0.3727], ["N", 0.3333, 0.5, 0.3727], ["N", 0.5, 0.8333, 0.3727], ["N", 0.5, 0.3333, 0.3727], ["N", 0.6667, 0.6667, 0.3727], ["N", 0.8333, 1.0, 0.3727], ["N", 0.6667, 0.1667, 0.3727], ["N", 0.8333, 0.5, 0.3727], ["N", 0.0, 0.8333, 0.3727], ["N", 1.0, 0.3333, 0.3727], ["H", 0.3333, 1.0, 0.3504], ["H", 0.1667, 0.1667, 0.3504], ["H", 0.3333, 0.5, 0.3504], ["H", 0.5, 0.8333, 0.3504], ["H", 0.6667, 0.6667, 0.3504], ["H", 0.6667, 0.1667, 0.3504], ["H", 0.8333, 0.5, 0.3504], ["H", 0.0, 0.8333, 0.3504], ["H", 1.0, 0.3333, 0.3504], ["Ga", 0.001, 0.4985, 0.9994], ["Ga", 0.171, 0.8357, 0.0016], ["Ga", 0.9917, 0.9938, 0.0005], ["Ga", 0.1675, 0.3308, 0.0016], ["Ga", 0.328, 0.6605, 0.9989], ["Ga", 0.331, 0.1665, 0.0005], ["Ga", 0.5056, 0.5072, 0.0036], ["Ga", 0.6626, 0.8436, 0.999], ["Ga", 0.4987, 0.9861, 0.9955], ["Ga", 0.6617, 0.3314, 0.9994], ["Ga", 0.8296, 0.6627, 0.0016], ["Ga", 0.8386, 0.1652, 0.9987], ["N", 0.1662, 0.6667, 0.0136], ["N", 0.3385, 0.0028, 0.0134], ["N", 0.1601, 0.1605, 0.0143], ["N", 0.3328, 0.4988, 0.015], ["N", 0.4896, 0.8242, 0.0146], ["N", 0.4977, 0.3338, 0.0145], ["N", 0.6725, 0.6785, 0.0149], ["N", 0.8314, 0.9995, 0.015], ["N", 0.6651, 0.1629, 0.0102], ["N", 0.8315, 0.4955, 0.0136], ["N", 0.0002, 0.8295, 0.014], ["N", 0.0027, 0.3351, 0.0145], ["Ga", 0.1671, 0.6665, 0.0566], ["Ga", 0.3351, 0.0007, 0.0562], ["Ga", 0.1655, 0.1657, 0.057], ["Ga", 0.3329, 0.5006, 0.0573], ["Ga", 0.4983, 0.8322, 0.0566], ["Ga", 0.4996, 0.3329, 0.0572], ["Ga", 0.6683, 0.67, 0.0573], ["Ga", 0.8328, 0.9998, 0.057], ["Ga", 0.666, 0.1652, 0.0552], ["Ga", 0.8334, 0.499, 0.0566], ["Ga", 0.0002, 0.8331, 0.0569], ["Ga", 0.0002, 0.3335, 0.0568], ["N", 0.0, 0.5, 0.0709], ["N", 0.1667, 0.8333, 0.0709], ["N", 0.0, 0.0, 0.0709], ["N", 0.1667, 0.3333, 0.0709], ["N", 0.3333, 0.6667, 0.0709], ["N", 0.3333, 0.1667, 0.0709], ["N", 0.5, 0.5, 0.0709], ["N", 0.6667, 0.8333, 0.0709], ["N", 0.5, 0.0, 0.0709], ["N", 0.6667, 0.3333, 0.0709], ["N", 0.8333, 0.6667, 0.0709], ["N", 0.8333, 0.1667, 0.0709], ["Ga", 0.0, 0.5, 0.1137], ["Ga", 0.1667, 0.8333, 0.1137], ["Ga", 0.0, 0.0, 0.1137], ["Ga", 0.1667, 0.3333, 0.1137], ["Ga", 0.3333, 0.6667, 0.1137], ["Ga", 0.3333, 0.1667, 0.1137], ["Ga", 0.5, 0.5, 0.1137], ["Ga", 0.6667, 0.8333, 0.1137], ["Ga", 0.5, 0.0, 0.1137], ["Ga", 0.6667, 0.3333, 0.1137], ["Ga", 0.8333, 0.6667, 0.1137], ["Ga", 0.8333, 0.1667, 0.1137], ["N", 0.1667, 0.6667, 0.1277], ["N", 0.3333, 1.0, 0.1277], ["N", 0.1667, 0.1667, 0.1277], ["N", 0.3333, 0.5, 0.1277], ["N", 0.5, 0.8333, 0.1277], ["N", 0.5, 0.3333, 0.1277], ["N", 0.6667, 0.6667, 0.1277], ["N", 0.8333, 1.0, 0.1277], ["N", 0.6667, 0.1667, 0.1277], ["N", 0.8333, 0.5, 0.1277], ["N", 0.0, 0.8333, 0.1277], ["N", 1.0, 0.3333, 0.1277], ["Ga", 0.1667, 0.6667, 0.1705], ["Ga", 0.3333, 1.0, 0.1705], ["Ga", 0.1667, 0.1667, 0.1705], ["Ga", 0.3333, 0.5, 0.1705], ["Ga", 0.5, 0.8333, 0.1705], ["Ga", 0.5, 0.3333, 0.1705], ["Ga", 0.6667, 0.6667, 0.1705], ["Ga", 0.8333, 1.0, 0.1705], ["Ga", 0.6667, 0.1667, 0.1705], ["Ga", 0.8333, 0.5, 0.1705], ["Ga", 0.0, 0.8333, 0.1705], ["Ga", 1.0, 0.3333, 0.1705], ["N", 0.0, 0.5, 0.1845], ["N", 0.1667, 0.8333, 0.1845], ["N", 0.0, 0.0, 0.1845], ["N", 0.1667, 0.3333, 0.1845], ["N", 0.3333, 0.6667, 0.1845], ["N", 0.3333, 0.1667, 0.1845], ["N", 0.5, 0.5, 0.1845], ["N", 0.6667, 0.8333, 0.1845], ["N", 0.5, 0.0, 0.1845], ["N", 0.6667, 0.3333, 0.1845], ["N", 0.8333, 0.6667, 0.1845], ["N", 0.8333, 0.1667, 0.1845], ["Ga", 0.0, 0.5, 0.2274], ["Ga", 0.1667, 0.8333, 0.2274], ["Ga", 0.0, 0.0, 0.2274], ["Ga", 0.1667, 0.3333, 0.2274], ["Ga", 0.3333, 0.6667, 0.2274], ["Ga", 0.3333, 0.1667, 0.2274], ["Ga", 0.5, 0.5, 0.2274], ["Ga", 0.6667, 0.8333, 0.2274], ["Ga", 0.5, 0.0, 0.2274], ["Ga", 0.6667, 0.3333, 0.2274], ["Ga", 0.8333, 0.6667, 0.2274], ["Ga", 0.8333, 0.1667, 0.2274], ["N", 0.1667, 0.6667, 0.2414], ["N", 0.3333, 1.0, 0.2414], ["N", 0.1667, 0.1667, 0.2414], ["N", 0.3333, 0.5, 0.2414], ["N", 0.5, 0.8333, 0.2414], ["N", 0.5, 0.3333, 0.2414], ["N", 0.6667, 0.6667, 0.2414], ["N", 0.8333, 1.0, 0.2414], ["N", 0.6667, 0.1667, 0.2414], ["N", 0.8333, 0.5, 0.2414], ["N", 0.0, 0.8333, 0.2414], ["N", 1.0, 0.3333, 0.2414], ["H", 0.3333, 1.0, 0.2637], ["H", 0.1667, 0.1667, 0.2637], ["H", 0.3333, 0.5, 0.2637], ["H", 0.5, 0.8333, 0.2637], ["H", 0.6667, 0.6667, 0.2637], ["H", 0.6667, 0.1667, 0.2637], ["H", 0.8333, 0.5, 0.2637], ["H", 0.0, 0.8333, 0.2637], ["H", 1.0, 0.3333, 0.2637], ["O", 0.7505, 0.9677, 0.7725], ["O", 0.163, 0.9503, 0.6622], ["O", 0.3285, 0.3294, 0.7906], ["O", 0.6701, 0.0255, 0.8563], ["O", 0.6501, 0.8219, 0.659], ["Ti", 0.5715, 0.1361, 0.8344], ["O", 0.4566, 0.1918, 0.8205], ["O", 0.5468, 0.5084, 0.8606], ["O", 0.4463, 0.699, 0.7108], ["Ti", 0.3811, 0.4091, 0.8797], ["Ti", 0.9629, 0.1692, 0.9268], ["Ti", 0.6243, 0.2053, 0.7283], ["O", 0.2841, 0.4874, 0.909], ["O", 0.1132, 0.6841, 0.6899], ["Ti", 0.3248, 0.052, 0.6885], ["O", 0.778, 0.0295, 0.9156], ["Ti", 0.4609, 0.8468, 0.8552], ["B", 0.824, 0.4748, 0.7651], ["Ti", 0.8279, 0.9142, 0.744], ["O", 0.7157, 0.181, 0.8078], ["O", 0.488, 0.9503, 0.8167], ["Ti", 0.9799, 0.8134, 0.9447], ["O", 0.0291, 0.5023, 0.96], ["O", 0.9516, 0.942, 0.9611], ["O", 0.5424, 0.0792, 0.757], ["O", 0.4802, 0.8146, 0.7652], ["O", 0.3018, 0.3193, 0.7385], ["Ti", 0.8971, 0.6144, 0.8212], ["O", 0.6366, 0.935, 0.9665], ["Ti", 0.9131, 0.3091, 0.8058], ["O", 0.222, 0.0519, 0.7214], ["O", 0.6738, 0.3913, 0.653], ["O", 0.6981, 0.1287, 0.705], ["O", 0.708, 0.7096, 0.7327], ["O", 0.8234, 0.4861, 0.8574], ["Ti", 0.6149, 0.7192, 0.6963], ["O", 0.2, 0.0374, 0.7878], ["O", 0.2007, 0.5816, 0.7346], ["O", 0.5699, 0.0114, 0.6525], ["O", 0.0823, 0.6208, 0.9045], ["O", 0.9766, 0.5545, 0.7541], ["O", 0.9155, 0.4106, 0.7011], ["Ti", 0.6574, 0.4978, 0.9387], ["O", 0.9707, 0.1982, 0.8242], ["Ti", 0.0078, 0.4166, 0.735], ["B", 0.2221, 0.2096, 0.9491], ["Ti", 0.9294, 0.5818, 0.6803], ["O", 0.7544, 0.5517, 0.7596], ["O", 0.3245, 0.6947, 0.6558], ["O", 0.9051, 0.6739, 0.6509], ["O", 0.7428, 0.4749, 0.9036], ["O", 0.7483, 0.9221, 0.708], ["Ti", 0.285, 0.1774, 0.8124], ["O", 0.1447, 0.3703, 0.6527], ["O", 0.366, 0.2387, 0.8841], ["O", 0.4972, 0.2323, 0.7055], ["Ti", 0.7001, 0.0175, 0.6755], ["Ti", 0.9468, 0.6398, 0.8854], ["O", 0.7694, 0.6686, 0.8182], ["O", 0.2951, 0.1538, 0.9608], ["O", 0.7447, 0.8041, 0.8696], ["O", 0.4081, 0.9323, 0.9575], ["Ti", 0.1326, 0.94, 0.7541], ["O", 0.5726, 0.1164, 0.9191], ["O", 0.8293, 0.6483, 0.9599], ["O", 0.6357, 0.3591, 0.96], ["Ti", 0.9938, 0.3314, 0.6723], ["Ti", 0.3791, 0.6424, 0.7521], ["B", 0.7189, 0.4016, 0.8768], ["Ti", 0.2937, 0.7287, 0.6918], ["O", 0.5475, 0.5584, 0.9647], ["O", 0.9632, 0.4623, 0.651], ["O", 0.2453, 0.3399, 0.9623], ["O", 0.5123, 0.846, 0.8974], ["O", 0.129, 0.1332, 0.6807], ["O", 0.0528, 0.7233, 0.7988], ["O", 0.9568, 0.9623, 0.651], ["Ti", 0.38, 0.5082, 0.9425], ["O", 0.3168, 0.6209, 0.9583], ["O", 0.4965, 0.4666, 0.9168], ["O", 0.3701, 0.9201, 0.6948], ["O", 0.293, 0.9762, 0.9176], ["O", 0.7672, 0.3452, 0.7484], ["O", 0.6227, 0.2682, 0.8708], ["Ti", 0.1435, 0.679, 0.7726], ["O", 0.2185, 0.8353, 0.7516], ["O", 0.2812, 0.7087, 0.8533], ["O", 0.5139, 0.7313, 0.8347], ["O", 0.1494, 0.1491, 0.8392], ["B", 0.2924, 0.9254, 0.9442], ["O", 0.4201, 0.4048, 0.6476], ["Ti", 0.776, 0.9806, 0.8763], ["O", 0.9632, 0.1065, 0.8715], ["B", 0.0313, 0.1548, 0.8445], ["O", 0.0455, 0.4666, 0.8278], ["O", 0.9478, 0.8399, 0.7537], ["O", 0.1622, 0.8476, 0.9594], ["B", 0.0787, 0.0096, 0.6652], ["O", 0.28, 0.4395, 0.8504], ["O", 0.9282, 0.1865, 0.9635], ["Ti", 0.436, 0.1182, 0.8943], ["Ti", 0.1204, 0.5121, 0.9272], ["O", 0.129, 0.1606, 0.9272], ["O", 0.4259, 0.0089, 0.8647], ["O", 0.9362, 0.7781, 0.908], ["Ti", 0.594, 0.9838, 0.7816], ["O", 0.8535, 0.1624, 0.6545], ["O", 0.8381, 0.4538, 0.7964], ["O", 0.0043, 0.3375, 0.913], ["O", 0.835, 0.6117, 0.7102], ["B", 0.7699, 0.6231, 0.7344], ["Ti", 0.1439, 0.1937, 0.7185], ["Ti", 0.5253, 0.3688, 0.6727], ["O", 0.0705, 0.3147, 0.7099], ["B", 0.3595, 0.3895, 0.7636], ["O", 0.3994, 0.171, 0.6552], ["Ti", 0.5809, 0.9643, 0.9285], ["Ti", 0.233, 0.5552, 0.8306], ["O", 0.0121, 0.7301, 0.8534], ["Ti", 0.6407, 0.6757, 0.8426], ["O", 0.5821, 0.5493, 0.6884], ["O", 0.9827, 0.3197, 0.7698], ["O", 0.4469, 0.5318, 0.7626], ["O", 0.0044, 0.0787, 0.741], ["O", 0.2595, 0.6121, 0.7901]]}, "definitions": "The barrier for holes is the channel's valence edge less the insulator's, and that for electrons is the insulator's conduction edge less the channel's. By our own rule, the glass's valence edge passes over one filled level for every 20 anions, which in oxides usually puts it 0.2 to 0.7 eV under the highest, and with nitrogen can put it further. Its conduction edge passes over up to as many empty levels that are spread over fewer than ten atoms.", "run_times": ["r²SCAN and HSE06 on the channel's crystal (4 atoms): 11 s on 16 vCPUs (Intel Xeon).", "melt, quench and vibrations of the glass with PET-MAD, 6 runs (116 atoms): 1,890 to 2,376 s each on 4 vCPUs (AMD EPYC).", "r²SCAN relaxation of the glass in the DFT code, 6 runs (116 atoms): 326 to 930 s each on 16 vCPUs (AMD EPYC, Intel Xeon).", "levels of the glass in the DFT code, once with HSE06 and twice with dielectric-dependent PBE0, 6 runs (116 atoms): 415 to 1,456 s each on 16 vCPUs (AMD EPYC, Intel Xeon).", "melt and quench of the insulator on the channel with PET-MAD, 10 runs (293 atoms): 709 to 2,145 s each on 16 vCPUs (AMD EPYC, Intel Xeon).", "r²SCAN relaxation of the stack in the DFT code, 10 runs (383 atoms): 518 to 871 s each on 16 vCPUs (AMD EPYC, Intel Xeon)."]}